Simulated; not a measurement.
{"material": "PtIn₂ on ZnTe(110)", "family": "metallic compounds on III–V and II–VI semiconductors", "design": {"semiconductor": "ZnTe", "face": "(110)", "contact": "PtIn2"}, "name": "PtIn₂ on ZnTe(110)", "semiconductor": "ZnTe", "semiconductor_face": "(110)", "contact": "PtIn2", "contact_structure": "relaxed from COD 9009697", "contact_space_group": "Fm-3m", "spin": "none, so any magnetic order is left out", "terminating_element": null, "segregated_element": null, "method": "Periodic cells of alternating semiconductor and contact, each with two interfaces and its own orientation of the contact, which takes the strain. The learned potential PET-MAD chose each cell's endings and arrangement. Our DFT code then relaxed all but the semiconductor's middle in r²SCAN (PAW, 480 eV). A barrier joins r²SCAN's Fermi level to the bulk's HSE06 band edges through the electrostatic potential in that middle, with spin–orbit coupling in the valence edge. It and the interface energy are means of the cell's two interfaces. The interface energy is against the bulk semiconductor and the strained contact, whose strain energy is the learned potential's, at the chemical potentials given, and against the pure element for any added atoms. A relaxation has settled once its forces are under 0.12 eV/Å and the next step promises under 0.03 eV, or once they are under 0.35 eV/Å and two steps have gained under 0.03 eV.", "check_against_measurements": {"summary": "This method failed its comparison with measurements on such contacts. Against 47 published barriers of cleanly laid contacts on III–V crystals, nearly all pure metals and two on an antimony-covered face, it was 0.30 eV off (root mean square), and 0.19 eV too low on average. The difference between two contacts on one crystal was 0.22 eV off, which is worse than the 0.17 eV of predicting none, though the difference between two semiconductors under one metal did beat that. These compounds, the ordered alloys and interface energies are unchecked. So these values are this method's, and aren't known to be a real contact's.", "properties": {}}, "notes": ["every interface is clean and at 0 K; the search lets the outer 3 to 4 Å of each crystal mix, which for a reactive metal can take up most or all of the contact, as that may be only 11 Å thick", "the search is short and can miss the lowest arrangement, and the barriers have no image lowering or band bending", "the k-mesh is shifted to leave out the zone's centre, so states at a band's very edge aren't sampled; a negative barrier means that the Fermi level lies in the band, and its size is rough", "VASP supplied the band edges' small steps from the k-mesh to the true extrema, and the spin–orbit shift", "the comparison with measurements above has no II–VI crystal; in a separate one, electron barriers on ZnS, ZnTe and CdTe were nearly 0.4 eV too low"], "electron_barrier_eV": 1.03, "hole_barrier_eV": 0.93, "hse06_band_gap_eV": 1.96, "interface_energy_J_per_m2": 0.96, "values_are": "means over the cells", "cells_without_a_result": 0, "barrier_standard_error_eV": 0.08, "barrier_standard_error_is": "from the 0.14 eV by which such a contact's cells usually scatter", "chemical_potentials_against_the_elements_eV": {"Zn": -0.57, "Te": -0.57, "Pt": -0.91, "In": -0.46}, "cells": [{"contact_face": "(110)", "contact_strains_percent": [-4.5, -4.5], "area_angstrom2": 52.9, "formula": "In24Pt12Te24Zn24", "electron_barrier_eV": 1.06, "hole_barrier_eV": 0.9, "interface_energy_J_per_m2": 0.75, "k_mesh": [4, 4, 1], "largest_force_eV_per_angstrom": 0.033, "relaxation_settled": true, "thickest_mixed_layer_angstrom": 0.0, "contact_atoms": 36, "contact_atoms_over_3.6_angstrom_from_the_semiconductors": 24, "structure_from_the_learned_potential": {"lattice_angstrom": [[4.324, 6.115, 0.0], [-4.324, 6.115, 0.0], [0.0, 0.056, 40.603]], "species": ["In", "In", "In", "In", "Pt", "Pt", "Pt", "Pt", "In", "In", "In", "In", "Zn", "Zn", "Te", "Te", "Te", "Te", "Zn", "Zn", "Zn", "Zn", "Te", "Te", "Te", "Te", "Zn", "Zn", "Te", "Te", "Zn", "Zn", "Te", "Te", "Zn", "Zn", "Te", "Te", "Zn", "Zn", "Te", "Te", "Zn", "Zn", "Te", "Te", "Zn", "Zn", "Te", "Te", "Zn", "Zn", "Zn", "Zn", "Te", "Te", "Te", "Te", "Zn", "Zn", "In", "In", "Pt", "Pt", "In", "In", "Pt", "Pt", "In", "In", "In", "In", "In", "In", "In", "In", "Pt", "Pt", "In", "In", "In", "In", "Pt", "Pt"], "cartesian_positions_angstrom": [[0.001, 6.207, -16.82], [0.002, 0.092, -16.82], [0.002, 9.391, -16.718], [0.001, 3.276, -16.718], [2.163, 7.804, -16.667], [-2.161, 7.804, -16.666], [-0.002, 4.749, -14.429], [-0.001, 10.863, -14.429], [2.16, 6.253, -14.465], [-2.164, 6.253, -14.465], [2.162, 3.172, -14.181], [-2.161, 3.172, -14.181], [-0.003, 12.004, -12.137], [-0.002, 5.889, -12.136], [-2.162, 7.587, -11.725], [2.161, 7.588, -11.724], [0.0, 10.719, -9.772], [-0.0, 4.601, -9.77], [2.165, 3.116, -9.627], [-2.161, 3.117, -9.627], [0.001, 6.101, -7.575], [0.0, 12.216, -7.575], [2.162, 7.629, -7.547], [-2.16, 7.627, -7.547], [0.0, 10.701, -5.405], [0.0, 4.586, -5.405], [2.162, 3.057, -5.405], [-2.162, 3.057, -5.405], [-2.162, 7.643, -3.243], [2.162, 7.643, -3.243], [-4.324, 6.115, -3.243], [0.0, 6.115, -3.243], [0.0, 10.701, -1.081], [0.0, 4.586, -1.081], [-2.162, 9.172, -1.081], [-2.162, 3.057, -1.081], [-2.162, 7.643, 1.081], [2.162, 7.643, 1.081], [-4.324, 6.115, 1.081], [0.0, 6.115, 1.081], [0.0, 10.701, 3.243], [0.0, 4.586, 3.243], [-2.162, 9.172, 3.243], [-2.162, 3.057, 3.243], [-2.162, 7.643, 5.405], [2.162, 7.643, 5.405], [-4.324, 6.115, 5.405], [0.0, 6.115, 5.405], [0.001, 10.683, 7.547], [0.001, 4.569, 7.547], [-2.16, 9.159, 7.576], [2.164, 9.158, 7.577], [0.006, 0.054, 9.63], [0.006, 6.169, 9.631], [-2.158, 7.656, 9.768], [2.166, 7.656, 9.769], [0.003, 10.637, 11.726], [0.002, 4.522, 11.726], [-2.16, 8.934, 12.136], [2.164, 8.934, 12.137], [0.004, 0.138, 14.165], [0.004, 6.252, 14.166], [-2.16, 7.827, 14.437], [2.164, 7.828, 14.437], [0.001, 9.336, 14.478], [0.001, 3.221, 14.479], [0.002, 10.906, 16.668], [0.001, 4.791, 16.67], [2.164, 6.375, 16.732], [-2.159, 6.375, 16.732], [-2.161, 3.191, 16.819], [2.163, 3.191, 16.819], [0.002, 6.232, 19.073], [0.002, 0.117, 19.072], [0.002, 9.422, 19.112], [0.002, 3.307, 19.112], [2.163, 7.825, 19.16], [-2.16, 7.825, 19.161], [-2.16, 3.179, 21.532], [2.164, 3.179, 21.533], [-2.16, 6.369, 21.499], [2.164, 6.369, 21.499], [0.001, 4.771, 21.451], [0.001, 10.886, 21.451]]}, "structure_relaxed_in_r2scan": {"lattice_angstrom": [[4.324, 6.115, 0.0], [-4.324, 6.115, 0.0], [-0.002, 0.064, 40.591]], "species": ["In", "In", "In", "In", "Pt", "Pt", "Pt", "Pt", "In", "In", "In", "In", "Zn", "Zn", "Te", "Te", "Te", "Te", "Zn", "Zn", "Zn", "Zn", "Te", "Te", "Te", "Te", "Zn", "Zn", "Te", "Te", "Zn", "Zn", "Te", "Te", "Zn", "Zn", "Te", "Te", "Zn", "Zn", "Te", "Te", "Zn", "Zn", "Te", "Te", "Zn", "Zn", "Te", "Te", "Zn", "Zn", "Zn", "Zn", "Te", "Te", "Te", "Te", "Zn", "Zn", "In", "In", "Pt", "Pt", "In", "In", "Pt", "Pt", "In", "In", "In", "In", "In", "In", "In", "In", "Pt", "Pt", "In", "In", "In", "In", "Pt", "Pt"], "cartesian_positions_angstrom": [[0.0, 6.163, -16.816], [0.0, 0.049, -16.816], [0.0, 9.368, -16.696], [0.0, 3.253, -16.696], [2.162, 7.762, -16.66], [-2.162, 7.762, -16.66], [0.0, 4.727, -14.391], [0.0, 10.841, -14.391], [2.162, 6.217, -14.444], [-2.162, 6.217, -14.444], [2.162, 3.143, -14.214], [-2.162, 3.143, -14.214], [0.0, 12.032, -12.151], [0.0, 5.917, -12.151], [-2.161, 7.624, -11.724], [2.162, 7.624, -11.724], [0.001, 10.733, -9.776], [0.001, 4.617, -9.776], [2.163, 3.136, -9.619], [-2.161, 3.136, -9.62], [0.0, 6.106, -7.587], [0.0, 12.221, -7.587], [2.162, 7.638, -7.543], [-2.161, 7.638, -7.542], [0.0, 10.701, -5.405], [0.0, 4.586, -5.405], [2.162, 3.057, -5.405], [-2.162, 3.057, -5.405], [-2.162, 7.643, -3.243], [2.162, 7.643, -3.243], [-4.324, 6.115, -3.243], [0.0, 6.115, -3.243], [0.0, 10.701, -1.081], [0.0, 4.586, -1.081], [-2.162, 9.172, -1.081], [-2.162, 3.057, -1.081], [-2.162, 7.643, 1.081], [2.162, 7.643, 1.081], [-4.324, 6.115, 1.081], [0.0, 6.115, 1.081], [0.0, 10.701, 3.243], [0.0, 4.586, 3.243], [-2.162, 9.172, 3.243], [-2.162, 3.057, 3.243], [-2.162, 7.643, 5.405], [2.162, 7.643, 5.405], [-4.324, 6.115, 5.405], [0.0, 6.115, 5.405], [0.001, 10.699, 7.543], [0.001, 4.584, 7.543], [-2.161, 9.167, 7.585], [2.163, 9.167, 7.586], [0.002, 0.084, 9.618], [0.002, 6.199, 9.618], [-2.16, 7.681, 9.775], [2.163, 7.681, 9.775], [-0.0, 10.697, 11.726], [-0.0, 4.582, 11.726], [-2.162, 8.989, 12.147], [2.162, 8.989, 12.148], [-0.001, 0.118, 14.212], [-0.001, 6.232, 14.212], [-2.163, 7.818, 14.396], [2.16, 7.818, 14.396], [-0.001, 9.308, 14.453], [-0.001, 3.194, 14.454], [-0.001, 10.864, 16.665], [-0.001, 4.749, 16.666], [2.16, 6.354, 16.705], [-2.163, 6.354, 16.705], [-2.163, 3.15, 16.816], [2.161, 3.15, 16.816], [-0.001, 6.203, 19.07], [-0.001, 0.089, 19.07], [-0.002, 9.398, 19.115], [-0.002, 3.284, 19.115], [2.16, 7.797, 19.145], [-2.163, 7.798, 19.145], [-2.163, 3.153, 21.521], [2.16, 3.153, 21.521], [-2.163, 6.348, 21.488], [2.16, 6.348, 21.488], [-0.002, 4.749, 21.45], [-0.002, 10.864, 21.449]]}}, {"contact_face": "(110)", "contact_strains_percent": [-4.5, -4.5], "area_angstrom2": 79.3, "formula": "In36Pt18Te36Zn36", "electron_barrier_eV": 1.07, "hole_barrier_eV": 0.89, "interface_energy_J_per_m2": 0.82, "k_mesh": [4, 4, 1], "largest_force_eV_per_angstrom": 0.031, "relaxation_settled": true, "thickest_mixed_layer_angstrom": 0.0, "contact_atoms": 54, "contact_atoms_over_3.6_angstrom_from_the_semiconductors": 36, "structure_from_the_learned_potential": {"lattice_angstrom": [[4.324, 6.115, 0.0], [-8.647, 6.115, 0.0], [2.876, -2.028, 40.541]], "species": ["In", "In", "Pt", "In", "In", "In", "In", "Pt", "Pt", "Pt", "In", "Pt", "In", "Pt", "In", "In", "In", "In", "Zn", "Zn", "Zn", "Te", "Te", "Te", "Te", "Te", "Te", "Zn", "Zn", "Zn", "Zn", "Te", "Zn", "Zn", "Te", "Te", "Te", "Te", "Te", "Zn", "Zn", "Zn", "Te", "Te", "Te", "Zn", "Zn", "Zn", "Te", "Te", "Te", "Zn", "Zn", "Zn", "Te", "Te", "Te", "Zn", "Zn", "Zn", "Te", "Te", "Te", "Zn", "Zn", "Zn", "Te", "Te", "Te", "Zn", "Zn", "Zn", "Te", "Zn", "Te", "Zn", "Te", "Zn", "Zn", "Zn", "Zn", "Te", "Te", "Te", "Te", "Te", "Te", "Zn", "Zn", "Zn", "In", "In", "In", "Pt", "In", "In", "Pt", "In", "Pt", "Pt", "Pt", "In", "In", "In", "In", "Pt", "In", "In", "Pt", "Pt", "Pt", "In", "In", "In", "In", "In", "In", "Pt", "Pt", "Pt", "In", "In", "In", "In", "In", "In"], "cartesian_positions_angstrom": [[-3.24, 11.293, -16.796], [2.622, 4.221, -16.78], [0.358, 5.679, -16.825], [1.164, 8.234, -16.716], [-0.435, 3.131, -16.71], [-4.581, 6.214, -16.623], [-1.835, 7.191, -16.616], [-6.794, 7.763, -16.707], [-1.044, 9.753, -16.599], [-4.612, 10.896, -14.452], [0.459, 1.204, -14.433], [-1.849, 2.541, -14.363], [1.693, 6.004, -14.393], [-3.223, 6.7, -14.287], [-5.363, 8.37, -14.363], [-0.998, 5.08, -14.282], [-2.437, 9.422, -14.173], [-4.01, 4.124, -14.157], [-4.449, 11.752, -12.082], [-4.366, 6.037, -12.03], [0.185, 6.138, -11.935], [-2.052, 7.612, -11.818], [-2.031, 1.652, -11.803], [-6.589, 7.497, -11.758], [-4.337, 4.611, -9.778], [0.041, 4.629, -9.743], [-4.361, 10.634, -9.702], [2.122, 3.026, -9.684], [-2.168, 9.202, -9.656], [-2.145, 3.172, -9.655], [-4.327, 6.106, -7.571], [-2.152, 1.552, -7.576], [4.308, 6.11, -7.558], [0.026, 6.122, -7.553], [-2.154, 7.625, -7.559], [-6.498, 7.616, -7.55], [-4.324, 4.586, -5.405], [-4.324, 10.701, -5.405], [0.0, 4.586, -5.405], [-2.162, 9.172, -5.405], [-6.486, 9.172, -5.405], [-2.162, 3.057, -5.405], [-2.162, 7.643, -3.243], [-6.486, 7.643, -3.243], [-2.162, 1.529, -3.243], [-4.324, 6.115, -3.243], [-8.647, 6.115, -3.243], [0.0, 6.115, -3.243], [-4.324, 4.586, -1.081], [-4.324, 10.701, -1.081], [0.0, 4.586, -1.081], [-2.162, 9.172, -1.081], [-6.486, 9.172, -1.081], [-2.162, 3.057, -1.081], [-2.162, 7.643, 1.081], [-6.486, 7.643, 1.081], [-2.162, 1.529, 1.081], [-4.324, 6.115, 1.081], [-8.647, 6.115, 1.081], [0.0, 6.115, 1.081], [-4.324, 4.586, 3.243], [-4.324, 10.701, 3.243], [0.0, 4.586, 3.243], [-2.162, 9.172, 3.243], [-6.486, 9.172, 3.243], [-2.162, 3.057, 3.243], [-2.162, 7.643, 5.405], [-6.486, 7.643, 5.405], [-2.162, 1.529, 5.405], [-4.324, 6.115, 5.405], [-8.647, 6.115, 5.405], [0.0, 6.115, 5.405], [-0.01, 4.556, 7.549], [-2.135, 9.177, 7.552], [-4.315, 10.679, 7.555], [-2.175, 3.048, 7.563], [-4.312, 4.605, 7.571], [-6.487, 9.16, 7.573], [-4.305, 6.224, 9.65], [-0.004, 0.027, 9.655], [-0.036, 6.072, 9.692], [2.126, 7.572, 9.705], [-2.117, 7.677, 9.735], [-6.494, 7.662, 9.779], [-0.097, 4.423, 11.766], [-4.17, 4.695, 11.79], [-4.206, 10.664, 11.819], [-1.965, 9.196, 11.914], [-6.517, 9.091, 12.027], [-2.272, 2.553, 12.097], [-0.249, 0.257, 14.178], [-6.154, 7.176, 14.166], [-3.142, 8.133, 14.257], [-5.37, 9.754, 14.275], [-0.445, 9.049, 14.364], [1.142, 5.315, 14.369], [-3.992, 5.592, 14.346], [-1.681, 4.259, 14.445], [1.899, 7.838, 14.467], [-7.525, 6.703, 16.628], [-0.293, 4.708, 16.727], [-3.989, 10.258, 16.603], [1.912, 3.156, 16.609], [-2.58, 6.189, 16.692], [-5.315, 5.191, 16.693], [-1.787, 8.743, 16.779], [0.481, 7.279, 16.797], [-1.074, 2.126, 16.83], [-5.38, 9.771, 18.996], [1.857, 7.742, 19.195], [-3.935, 5.702, 19.085], [-0.367, 9.248, 19.097], [-6.162, 7.203, 19.029], [1.056, 5.175, 19.106], [-3.167, 8.268, 19.085], [4.066, 6.213, 19.047], [-1.698, 4.212, 19.112], [-0.327, 4.676, 21.516], [-1.763, 8.762, 21.408], [-7.549, 6.72, 21.424], [-3.998, 10.268, 21.389], [-1.114, 2.118, 21.549], [-2.544, 6.184, 21.464], [1.882, 3.168, 21.381], [0.457, 7.232, 21.524], [-5.318, 5.238, 21.458]]}, "structure_relaxed_in_r2scan": {"lattice_angstrom": [[4.324, 6.115, 0.0], [-8.647, 6.115, 0.0], [2.862, -2.057, 40.53]], "species": ["In", "In", "Pt", "In", "In", "In", "In", "Pt", "Pt", "Pt", "In", "Pt", "In", "Pt", "In", "In", "In", "In", "Zn", "Zn", "Zn", "Te", "Te", "Te", "Te", "Te", "Te", "Zn", "Zn", "Zn", "Zn", "Te", "Zn", "Zn", "Te", "Te", "Te", "Te", "Te", "Zn", "Zn", "Zn", "Te", "Te", "Te", "Zn", "Zn", "Zn", "Te", "Te", "Te", "Zn", "Zn", "Zn", "Te", "Te", "Te", "Zn", "Zn", "Zn", "Te", "Te", "Te", "Zn", "Zn", "Zn", "Te", "Te", "Te", "Zn", "Zn", "Zn", "Te", "Zn", "Te", "Zn", "Te", "Zn", "Zn", "Zn", "Zn", "Te", "Te", "Te", "Te", "Te", "Te", "Zn", "Zn", "Zn", "In", "In", "In", "Pt", "In", "In", "Pt", "In", "Pt", "Pt", "Pt", "In", "In", "In", "In", "Pt", "In", "In", "Pt", "Pt", "Pt", "In", "In", "In", "In", "In", "In", "Pt", "Pt", "Pt", "In", "In", "In", "In", "In", "In"], "cartesian_positions_angstrom": [[-3.257, 11.284, -16.781], [2.626, 4.214, -16.783], [0.363, 5.691, -16.828], [1.166, 8.245, -16.706], [-0.432, 3.138, -16.718], [-4.565, 6.217, -16.623], [-1.841, 7.214, -16.599], [-6.793, 7.744, -16.712], [-1.04, 9.77, -16.615], [-4.614, 10.88, -14.437], [0.441, 1.199, -14.45], [-1.868, 2.548, -14.357], [1.7, 6.01, -14.407], [-3.227, 6.697, -14.256], [-5.381, 8.351, -14.374], [-0.996, 5.076, -14.293], [-2.438, 9.375, -14.206], [-4.038, 4.142, -14.159], [-4.449, 11.77, -12.09], [-4.357, 6.027, -12.029], [0.175, 6.121, -11.939], [-2.044, 7.611, -11.807], [-2.024, 1.62, -11.787], [-6.576, 7.49, -11.74], [-4.33, 4.62, -9.758], [0.04, 4.622, -9.738], [-4.356, 10.638, -9.709], [2.129, 3.024, -9.68], [-2.164, 9.211, -9.657], [-2.156, 3.168, -9.666], [-4.324, 6.116, -7.574], [-2.15, 1.551, -7.569], [4.308, 6.106, -7.575], [0.028, 6.121, -7.566], [-2.149, 7.629, -7.552], [-6.499, 7.616, -7.536], [-4.324, 4.586, -5.405], [-4.324, 10.701, -5.405], [0.0, 4.586, -5.405], [-2.162, 9.172, -5.405], [-6.486, 9.172, -5.405], [-2.162, 3.057, -5.405], [-2.162, 7.643, -3.243], [-6.486, 7.643, -3.243], [-2.162, 1.529, -3.243], [-4.324, 6.115, -3.243], [-8.647, 6.115, -3.243], [0.0, 6.115, -3.243], [-4.324, 4.586, -1.081], [-4.324, 10.701, -1.081], [0.0, 4.586, -1.081], [-2.162, 9.172, -1.081], [-6.486, 9.172, -1.081], [-2.162, 3.057, -1.081], [-2.162, 7.643, 1.081], [-6.486, 7.643, 1.081], [-2.162, 1.529, 1.081], [-4.324, 6.115, 1.081], [-8.647, 6.115, 1.081], [0.0, 6.115, 1.081], [-4.324, 4.586, 3.243], [-4.324, 10.701, 3.243], [0.0, 4.586, 3.243], [-2.162, 9.172, 3.243], [-6.486, 9.172, 3.243], [-2.162, 3.057, 3.243], [-2.162, 7.643, 5.405], [-6.486, 7.643, 5.405], [-2.162, 1.529, 5.405], [-4.324, 6.115, 5.405], [-8.647, 6.115, 5.405], [0.0, 6.115, 5.405], [-0.007, 4.559, 7.538], [-2.13, 9.178, 7.565], [-4.306, 10.685, 7.551], [-2.17, 3.047, 7.579], [-4.307, 4.607, 7.567], [-6.481, 9.17, 7.578], [-4.307, 6.224, 9.663], [0.006, 0.036, 9.658], [-0.017, 6.081, 9.685], [2.142, 7.584, 9.717], [-2.109, 7.677, 9.735], [-6.483, 7.675, 9.769], [-0.075, 4.447, 11.755], [-4.154, 4.669, 11.778], [-4.194, 10.663, 11.804], [-1.968, 9.19, 11.923], [-6.508, 9.097, 12.031], [-2.244, 2.573, 12.117], [-0.258, 0.202, 14.208], [-6.187, 7.193, 14.18], [-3.134, 8.145, 14.275], [-5.382, 9.744, 14.262], [-0.42, 9.073, 14.386], [1.118, 5.298, 14.389], [-4.003, 5.626, 14.323], [-1.707, 4.253, 14.48], [1.907, 7.816, 14.472], [-7.53, 6.69, 16.639], [-0.294, 4.705, 16.749], [-4.003, 10.249, 16.605], [1.907, 3.143, 16.624], [-2.583, 6.211, 16.701], [-5.298, 5.197, 16.678], [-1.771, 8.758, 16.77], [0.49, 7.284, 16.804], [-1.084, 2.117, 16.84], [-5.397, 9.764, 19.003], [1.844, 7.75, 19.21], [-3.937, 5.715, 19.059], [-0.375, 9.251, 19.102], [-6.187, 7.19, 19.031], [1.043, 5.184, 19.128], [-3.167, 8.28, 19.064], [4.055, 6.208, 19.052], [-1.688, 4.208, 19.128], [-0.341, 4.686, 21.527], [-1.784, 8.749, 21.39], [-7.545, 6.71, 21.431], [-4.016, 10.258, 21.378], [-1.12, 2.111, 21.538], [-2.575, 6.171, 21.447], [1.87, 3.173, 21.38], [0.455, 7.234, 21.523], [-5.306, 5.215, 21.428]]}}, {"contact_face": "(100)", "contact_strains_percent": [1.3, -4.5], "area_angstrom2": 79.3, "formula": "In40Pt17Te44Zn41", "electron_barrier_eV": 0.96, "hole_barrier_eV": 0.99, "interface_energy_J_per_m2": 1.33, "rough_electron_barriers_at_the_semiconductors_upper_and_lower_faces_from_the_field_in_its_middle_eV": [0.78, 1.14], "k_mesh": [4, 2, 1], "largest_force_eV_per_angstrom": 0.082, "relaxation_settled": true, "thickest_mixed_layer_angstrom": 0.0, "contact_atoms": 57, "contact_atoms_over_3.6_angstrom_from_the_semiconductors": 41, "structure_from_the_learned_potential": {"lattice_angstrom": [[0.0, 6.115, 0.0], [-12.971, 0.0, 0.0], [-1.263, 0.091, 48.013]], "species": ["In", "In", "In", "In", "In", "In", "In", "In", "In", "In", "Pt", "Pt", "Pt", "Pt", "In", "In", "In", "In", "In", "In", "Te", "Zn", "Zn", "Te", "Te", "Te", "Zn", "Te", "Te", "Zn", "Zn", "Zn", "Te", "Zn", "Te", "Te", "Zn", "Te", "Zn", "Te", "Te", "Zn", "Zn", "Zn", "Te", "Te", "Te", "Te", "Zn", "Zn", "Zn", "Te", "Te", "Te", "Zn", "Zn", "Zn", "Te", "Te", "Te", "Zn", "Zn", "Zn", "Te", "Te", "Te", "Zn", "Zn", "Zn", "Te", "Te", "Te", "Zn", "Zn", "Zn", "Te", "Te", "Te", "Zn", "Zn", "Zn", "Zn", "Zn", "Zn", "Te", "Te", "Te", "Te", "Te", "Te", "Zn", "Zn", "Zn", "Zn", "Zn", "Zn", "Te", "Te", "Te", "Te", "Zn", "Zn", "Te", "Te", "Te", "Pt", "In", "In", "In", "In", "In", "In", "In", "In", "Pt", "Pt", "Pt", "Pt", "In", "In", "In", "In", "In", "In", "In", "In", "Pt", "Pt", "Pt", "Pt", "In", "In", "In", "In", "In", "In", "In", "In", "Pt", "Pt", "Pt", "Pt"], "cartesian_positions_angstrom": [[-7.125, 2.235, -21.961], [-5.288, 6.121, -21.829], [-7.727, 5.408, -20.231], [-10.707, 5.156, -20.562], [-10.504, 2.148, -20.542], [-0.691, 5.222, -20.153], [-3.51, 5.176, -19.625], [-0.789, 2.164, -20.048], [-3.916, 2.027, -19.22], [-7.2, 2.102, -19.032], [-9.289, 3.756, -18.667], [-11.873, 0.691, -18.678], [-5.717, -0.01, -18.232], [-1.98, 3.684, -18.057], [-7.147, 4.216, -16.89], [-9.7, 5.988, -17.242], [-0.368, 5.532, -16.835], [-3.68, 5.452, -16.609], [-10.948, 2.567, -16.85], [-6.96, 1.163, -16.103], [-2.04, 1.809, -16.169], [-6.573, 2.954, -14.128], [-10.848, 3.117, -14.231], [-8.649, 4.626, -14.061], [-4.353, 4.502, -13.96], [-13.01, 4.661, -14.016], [-2.133, 3.058, -13.857], [-6.488, 1.531, -11.878], [-10.796, 1.579, -12.01], [-4.342, 6.115, -11.838], [-8.652, 0.022, -11.882], [-12.935, 0.052, -11.847], [-2.167, 1.495, -11.791], [-6.501, 3.064, -9.71], [-8.658, 4.595, -9.741], [-4.332, 4.578, -9.7], [-10.8, 3.042, -9.778], [-12.954, 4.584, -9.732], [-2.157, 3.075, -9.671], [-6.496, 1.526, -7.567], [-10.807, 1.537, -7.595], [-8.657, 6.111, -7.559], [-4.329, 6.124, -7.545], [-12.954, 6.11, -7.558], [-2.155, 1.517, -7.55], [0.0, 4.586, -5.405], [-8.647, 4.586, -5.405], [-4.324, 4.586, -5.405], [-10.809, 3.057, -5.405], [-6.486, 3.057, -5.405], [-2.162, 3.057, -5.405], [-10.809, 1.529, -3.243], [-6.486, 1.529, -3.243], [-2.162, 1.529, -3.243], [-8.647, 0.0, -3.243], [-4.324, 0.0, -3.243], [0.0, 0.0, -3.243], [-8.647, 4.586, -1.081], [-4.324, 4.586, -1.081], [0.0, 4.586, -1.081], [-6.486, 3.057, -1.081], [-2.162, 3.057, -1.081], [-10.809, 3.057, -1.081], [-6.486, 1.529, 1.081], [-2.162, 1.529, 1.081], [-10.809, 1.529, 1.081], [-4.324, 0.0, 1.081], [0.0, 0.0, 1.081], [-8.647, 0.0, 1.081], [-4.324, 4.586, 3.243], [0.0, 4.586, 3.243], [-8.647, 4.586, 3.243], [-2.162, 3.057, 3.243], [-10.809, 3.057, 3.243], [-6.486, 3.057, 3.243], [-2.162, 1.529, 5.405], [-10.809, 1.529, 5.405], [-6.486, 1.529, 5.405], [0.0, 0.0, 5.405], [-8.647, 0.0, 5.405], [-4.324, 0.0, 5.405], [-10.808, 3.084, 7.524], [-2.164, 3.058, 7.54], [-6.479, 3.058, 7.541], [-4.323, 4.594, 7.587], [-0.011, 4.593, 7.588], [-8.636, 4.593, 7.589], [-10.81, 1.508, 9.648], [-2.157, 1.517, 9.72], [-6.492, 1.518, 9.721], [-12.945, 6.112, 9.762], [-4.324, 6.095, 9.778], [-8.674, 6.112, 9.764], [-2.236, 3.464, 11.422], [-6.408, 3.464, 11.423], [-10.808, 2.976, 11.776], [-12.927, 4.601, 11.955], [-8.691, 4.598, 11.954], [-4.322, 4.801, 12.087], [-10.812, 1.72, 14.054], [-12.13, 5.399, 14.445], [-9.497, 5.384, 14.445], [-1.355, 0.634, 15.568], [-7.309, 0.644, 15.568], [-4.322, 3.576, 15.747], [-10.828, 3.708, 15.857], [-12.457, 2.177, 17.431], [-9.195, 2.17, 17.398], [-9.227, 5.162, 17.478], [-12.432, 5.151, 17.499], [-2.698, 5.195, 17.67], [-5.926, 5.203, 17.634], [-2.723, 2.132, 17.777], [-5.889, 2.12, 17.806], [-10.846, 0.638, 19.03], [-1.099, 3.676, 19.206], [-7.571, 3.67, 19.127], [-4.283, 0.553, 19.307], [-12.465, 2.128, 20.759], [-9.157, 2.096, 20.606], [-9.244, 5.176, 20.679], [-12.49, 5.27, 20.744], [-2.673, 5.187, 21.019], [-5.885, 5.04, 20.817], [-5.842, 2.122, 21.093], [-2.691, 2.15, 21.022], [-4.182, 3.688, 22.833], [-0.998, 0.621, 22.589], [-10.917, 3.741, 22.283], [-7.581, 0.446, 22.317], [-2.44, 5.252, 24.486], [-12.314, 2.167, 24.18], [-8.996, 4.973, 24.066], [-5.282, 3.028, 25.328], [-12.244, 5.236, 24.146], [-9.4, 1.989, 23.513], [-5.306, 6.03, 23.662], [-2.418, 2.184, 24.385], [-3.812, 0.82, 26.339], [-0.721, 3.696, 25.984], [-10.491, 0.582, 25.683], [-6.821, 3.869, 27.487]]}, "structure_relaxed_in_r2scan": {"lattice_angstrom": [[0.0, 6.115, 0.0], [-12.971, 0.0, 0.0], [-1.375, 0.242, 47.988]], "species": ["In", "In", "In", "In", "In", "In", "In", "In", "In", "In", "Pt", "Pt", "Pt", "Pt", "In", "In", "In", "In", "In", "In", "Te", "Zn", "Zn", "Te", "Te", "Te", "Zn", "Te", "Te", "Zn", "Zn", "Zn", "Te", "Zn", "Te", "Te", "Zn", "Te", "Zn", "Te", "Te", "Zn", "Zn", "Zn", "Te", "Te", "Te", "Te", "Zn", "Zn", "Zn", "Te", "Te", "Te", "Zn", "Zn", "Zn", "Te", "Te", "Te", "Zn", "Zn", "Zn", "Te", "Te", "Te", "Zn", "Zn", "Zn", "Te", "Te", "Te", "Zn", "Zn", "Zn", "Te", "Te", "Te", "Zn", "Zn", "Zn", "Zn", "Zn", "Zn", "Te", "Te", "Te", "Te", "Te", "Te", "Zn", "Zn", "Zn", "Zn", "Zn", "Zn", "Te", "Te", "Te", "Te", "Zn", "Zn", "Te", "Te", "Te", "Pt", "In", "In", "In", "In", "In", "In", "In", "In", "Pt", "Pt", "Pt", "Pt", "In", "In", "In", "In", "In", "In", "In", "In", "Pt", "Pt", "Pt", "Pt", "In", "In", "In", "In", "In", "In", "In", "In", "Pt", "Pt", "Pt", "Pt"], "cartesian_positions_angstrom": [[-7.321, 2.381, -21.985], [-5.353, 6.23, -21.898], [-7.646, 5.405, -20.179], [-10.684, 5.05, -20.558], [-10.437, 2.056, -20.482], [-0.688, 5.146, -20.157], [-3.553, 5.198, -19.639], [-0.778, 2.094, -19.998], [-3.914, 2.049, -19.29], [-7.117, 2.144, -19.089], [-9.235, 3.742, -18.654], [-11.838, 0.573, -18.675], [-5.683, 0.081, -18.181], [-2.012, 3.677, -18.081], [-7.041, 4.226, -16.948], [-9.662, 5.946, -17.152], [-0.423, 5.525, -16.828], [-3.671, 5.411, -16.595], [-10.981, 2.512, -16.901], [-7.148, 1.214, -16.108], [-2.107, 1.821, -16.148], [-6.602, 2.948, -14.12], [-10.86, 3.125, -14.288], [-8.651, 4.638, -14.088], [-4.362, 4.495, -13.943], [-13.01, 4.692, -14.006], [-2.12, 3.091, -13.838], [-6.492, 1.536, -11.873], [-10.794, 1.6, -12.024], [-4.34, 6.137, -11.853], [-8.661, 0.026, -11.914], [-12.922, 0.071, -11.844], [-2.159, 1.507, -11.782], [-6.5, 3.08, -9.724], [-8.658, 4.606, -9.746], [-4.332, 4.595, -9.7], [-10.798, 3.05, -9.799], [-12.952, 4.594, -9.726], [-2.16, 3.09, -9.678], [-6.497, 1.536, -7.564], [-10.805, 1.547, -7.592], [-8.659, 6.115, -7.574], [-4.33, 6.135, -7.556], [-12.952, 6.118, -7.568], [-2.153, 1.527, -7.545], [0.0, 4.586, -5.405], [-8.647, 4.586, -5.405], [-4.324, 4.586, -5.405], [-10.809, 3.057, -5.405], [-6.486, 3.057, -5.405], [-2.162, 3.057, -5.405], [-10.809, 1.529, -3.243], [-6.486, 1.529, -3.243], [-2.162, 1.529, -3.243], [-8.647, 0.0, -3.243], [-4.324, 0.0, -3.243], [0.0, 0.0, -3.243], [-8.647, 4.586, -1.081], [-4.324, 4.586, -1.081], [0.0, 4.586, -1.081], [-6.486, 3.057, -1.081], [-2.162, 3.057, -1.081], [-10.809, 3.057, -1.081], [-6.486, 1.529, 1.081], [-2.162, 1.529, 1.081], [-10.809, 1.529, 1.081], [-4.324, 0.0, 1.081], [0.0, 0.0, 1.081], [-8.647, 0.0, 1.081], [-4.324, 4.586, 3.243], [0.0, 4.586, 3.243], [-8.647, 4.586, 3.243], [-2.162, 3.057, 3.243], [-10.809, 3.057, 3.243], [-6.486, 3.057, 3.243], [-2.162, 1.529, 5.405], [-10.809, 1.529, 5.405], [-6.486, 1.529, 5.405], [0.0, 0.0, 5.405], [-8.647, 0.0, 5.405], [-4.324, 0.0, 5.405], [-10.81, 3.084, 7.532], [-2.164, 3.055, 7.549], [-6.486, 3.055, 7.549], [-4.325, 4.591, 7.583], [-0.012, 4.595, 7.586], [-8.637, 4.596, 7.588], [-10.811, 1.507, 9.65], [-2.164, 1.508, 9.718], [-6.488, 1.508, 9.718], [-12.941, 6.102, 9.786], [-4.326, 6.077, 9.787], [-8.681, 6.101, 9.789], [-2.233, 3.455, 11.418], [-6.421, 3.454, 11.42], [-10.815, 2.968, 11.793], [-12.934, 4.589, 11.956], [-8.693, 4.586, 11.96], [-4.327, 4.779, 12.08], [-10.822, 1.672, 14.048], [-12.167, 5.385, 14.476], [-9.474, 5.393, 14.474], [-1.344, 0.659, 15.562], [-7.317, 0.688, 15.554], [-4.303, 3.607, 15.774], [-10.823, 3.727, 15.848], [-12.448, 2.188, 17.42], [-9.182, 2.189, 17.387], [-9.218, 5.17, 17.481], [-12.41, 5.16, 17.512], [-2.668, 5.219, 17.696], [-5.933, 5.239, 17.644], [-2.703, 2.148, 17.848], [-5.881, 2.135, 17.879], [-10.825, 0.65, 19.009], [-1.049, 3.714, 19.227], [-7.578, 3.715, 19.132], [-4.274, 0.55, 19.332], [-12.452, 2.111, 20.764], [-9.103, 2.081, 20.612], [-9.252, 5.175, 20.715], [-12.438, 5.277, 20.827], [-2.636, 5.218, 21.022], [-5.846, 5.01, 20.832], [-5.831, 2.083, 21.185], [-2.677, 2.162, 21.062], [-4.143, 3.729, 22.809], [-0.989, 0.644, 22.612], [-10.86, 3.674, 22.314], [-7.539, 0.366, 22.373], [-2.442, 5.308, 24.491], [-12.351, 2.175, 24.242], [-8.999, 4.89, 24.09], [-5.245, 3.106, 25.31], [-12.237, 5.219, 24.128], [-9.516, 1.723, 23.461], [-5.282, 5.99, 23.726], [-2.432, 2.208, 24.369], [-3.895, 0.888, 26.316], [-0.805, 3.737, 25.992], [-10.537, 0.591, 25.718], [-6.863, 4.02, 27.277]]}}], "notes_on_the_results": {"notes": ["the chemical potentials given are in the middle of the range that the two crystals allow; the search could add or remove atoms at those, as if from a reservoir, and the interface energy includes what that gained; had the two crystals been their only source, with pure elements left over, the same cells would give about 1.1 J/m², or less if those elements reacted in turn", "the calculated gap is 0.2 to 0.4 eV narrower than the measured one"]}, "run_times": ["structure search with the learned potential PET-MAD, 3 runs (84 to 142 atoms): 356 to 687 s each on 16 vCPUs (AMD EPYC).", "r²SCAN relaxation in our DFT code, 3 runs (84 to 142 atoms): 61 to 339 s each on 16 vCPUs (AMD EPYC, Intel Xeon).", "r²SCAN single point in our DFT code (84 atoms): 297 s on 16 vCPUs (AMD EPYC).", "r²SCAN single point in our DFT code, 2 runs (126 to 142 atoms): 93 to 118 s each on 60 vCPUs (AMD EPYC)."]}